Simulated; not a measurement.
{"formula": "TaNb2Ge2", "space_group": "P4/mbm", "property": "relaxed structure and formation energy", "method": {"name": "r²SCAN", "program": "dft", "known_error": "On alloys and other crystals with few anions or none in our tests, it missed measured formation enthalpies by 0.05 eV per atom and volumes by 1.5% on average. Its competing phases and elements may have used any of our builds. Put on one zero, their energies agreed within 0.13 meV per atom in nine of ten, but about one magnetic run in fifty ended in another state."}, "notes": ["A learned potential took the relaxation's first steps, and DFT finished it. No distortion of lower symmetry was looked for, except any that an order of spins or orbitals brings, so the crystal may be unstable against one.", "The values with spin–orbit coupling rest on a further run, with no atom moved. All the others leave it out.", "The hull is built from a list of measured and predicted phases of these elements, in the same method. Most of those were relaxed by a learned potential and then loosely by DFT, which in a few left the potential's cell as it was.", "In our tests the cohesive energies of 22 transition metals missed by 0.4 eV per atom on average, and a compound carries its elements' errors in proportion.", "The states at the Fermi level are averaged over about 0.1 eV.", "The formation energy is relative to bcc Ta, bcc Nb and diamond Ge.", "Our list of phases has no other structure of this formula, so none was compared."], "structure": {"cell": {"a": 6.833, "c": 3.559}, "sites": [["Ta", "2a", 0, 0, 0], ["Nb", "4h", 0.169, 0.669, 0.5], ["Ge", "4g", 0.3672, 0.8672, 0]], "relaxed_in": "r²SCAN", "before_relaxation": {"source": "a calculated one from the Alexandria database", "space_group": "P4/mbm", "cell": {"a": 6.891, "c": 3.565}, "sites": [["Ta", "2a", 0, 0, 0], ["Nb", "4h", 0.1678, 0.6678, 0.5], ["Ge", "4g", 0.3662, 0.8662, 0]]}}, "values": {"formation_energy_eV_per_atom": -0.458, "energy_above_hull_meV_per_atom": 34, "cohesive_energy_eV_per_atom": 6.17, "band_gap_eV": 0.0, "states_at_fermi_level_per_eV_per_atom": 0.57, "unenhanced_sommerfeld_coefficient_mJ_per_K2_per_mol_of_atoms": 1.35, "density_g_per_cm3": 10.23, "volume_Å3_per_atom": 16.62, "magnetic_order": "none", "formation_energy_with_spin_orbit_eV_per_atom": -0.462, "band_gap_with_spin_orbit_eV": 0.0, "states_at_fermi_level_with_spin_orbit_per_eV_per_atom": 0.55, "dimensions_of_bonding": 3, "is_polar": false, "nearest_neighbours_Å": {"Ge–Ge": 2.57, "Nb–Ge": 2.61, "Ta–Ge": 2.67}, "neighbours": {"Ta": "4 Ge at 2.67 Å, 8 Nb at 3.10 Å and 2 Ta at 3.56 Å", "Nb": "6 Ge (2 at 2.61 and 4 at 2.74 Å), 4 Ta at 3.10 Å and 1 Nb at 3.27 Å", "Ge": "1 Ge at 2.57 Å, 6 Nb (2 at 2.61 and 4 at 2.74 Å) and 2 Ta at 2.67 Å"}, "lowest_mixture_of_other_formulas": [{"formula": "Nb5Ge3", "space_group": "I4/mcm", "share_of_atoms": 0.594, "formation_energy_eV_per_atom": -0.555, "structure_is_from": "Alexandria"}, {"formula": "Ta5Ge3", "space_group": "I4/mcm", "share_of_atoms": 0.32, "formation_energy_eV_per_atom": -0.418, "structure_is_from": "our own calculations"}, {"formula": "NbGe2", "space_group": "P6_222", "share_of_atoms": 0.086, "formation_energy_eV_per_atom": -0.329, "structure_is_from": "the Materials Project"}], "energy_above_that_mixture_meV_per_atom": 34}, "notes_on_the_results": {"notes": ["No lower state came from starting with parallel or opposed spins."]}, "run_times": {"relaxation_and_ground_state": ["The learned potential PET-MAD, first guess at the structure, which DFT may not use (10 atoms): 10 s on 4 vCPUs (Intel Xeon).", "r²SCAN single point, 10 runs: from 5 s (10 atoms, 180 k-points, light settings) to 30 s (20 atoms, 96 k-points, spin-polarised, light settings) on 4 vCPUs, summing to 2.1 min.", "r²SCAN single point, 2 runs (20 atoms, spin-polarised, light settings): 10 s (96 k-points) and 10 s (90 k-points) on 16 vCPUs (AMD EPYC).", "r²SCAN relaxation (10 atoms, 224 k-points, 5 steps): 23 s on 4 vCPUs (Intel Xeon).", "r²SCAN relaxation (10 atoms, 500 k-points, 4 steps): 7 s on 16 vCPUs (AMD EPYC).", "r²SCAN single point with band energies (10 atoms, 252 k-points, bands at 148 k-points): 6 s on 16 vCPUs (AMD EPYC).", "r²SCAN single point with density of states (10 atoms, 108 k-points, 864-point k-mesh for the density of states): 14 s on 4 vCPUs (AMD EPYC).", "r²SCAN+SOC single point with density of states (10 atoms, 108 k-points, 864-point k-mesh for the density of states): 24 s on 16 vCPUs (Intel Xeon).", "Together these used 27 vCPU-minutes."]}}